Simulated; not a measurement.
{"formula": "SrCa2CrF8", "space_group": "Pmmm", "property": "magnetic ground state among collinear orders", "method": {"name": "r²SCAN+U (U = 1 eV on Cr)", "program": "dft", "known_error": "On oxides and halides with a U in our tests, it told rightly whether a magnet has a net moment or is an antiferromagnet in 158 of 184, missed measured ordered moments by 0.3 μB on average, and gave an order to 10 of 11 that really have none. Its competing phases and elements may have used any of our builds. Put on one zero, their energies agreed within 0.13 meV per atom in nine of ten, but about one magnetic run in fifty ended in another state."}, "notes": ["The moments are spins alone, and a site's is that within a sphere whose radius is about 0.4 of its atom's shortest bond.", "In our tests on five chlorides and bromides, the gap in r²SCAN with a U was up to 1.5 eV too narrow. We have tested no fluoride, whose gap may be several eV too narrow."], "caution": "Some of these results are doubtful; see the notes after them.", "structure": {"cell": {"a": 4.042, "b": 5.463, "c": 7.432}, "sites": [["Sr", "1a", 0, 0, 0], ["Ca", "2t", 0.5, 0.5, 0.2647], ["Cr", "1c", 0, 0, 0.5], ["F", "2o", 0.5, 0.2603, 0], ["F", "2p", 0.5, 0.2459, 0.5], ["F", "4u", 0, 0.2484, 0.2781]], "relaxed_in": "r²SCAN+U (U = 1 eV on Cr)", "starting_structure": "a calculated one from the Alexandria database"}, "values": {"magnetic_order": "antiferromagnetic", "kind_of_order_is_decided_in_this_method": true, "net_moment_μB_per_formula_unit": 0.0, "site_moments_μB": {"Cr": [3.32, -3.32]}, "list_of_orders": [{"order": "the ground state's order (spins opposed in all of the Cr–Cr pairs at 4.04 Å, all at 5.46 Å and all at 7.43 Å)", "energy_meV_per_magnetic_atom": -1.5}, {"order": "spins opposed in all of the Cr–Cr pairs at 4.04 Å, all at 5.46 Å and none at 7.43 Å", "energy_meV_per_magnetic_atom": -1.5}, {"order": "spins opposed in all of the Cr–Cr pairs at 4.04 Å, none at 5.46 Å and all at 7.43 Å", "energy_meV_per_magnetic_atom": -1.3}, {"order": "spins opposed in all of the Cr–Cr pairs at 4.04 Å, none at 5.46 Å and none at 7.43 Å", "energy_meV_per_magnetic_atom": -1.3}, {"order": "parallel spins", "energy_meV_per_magnetic_atom": 0}]}, "ground_state": {"method": "r²SCAN+U", "program": "dft", "energy_above_hull_meV_per_atom": 79}, "notes_on_the_results": {"notes": ["By their coarse meshes of k-points, the list's energies can be several meV off.", "Spins are opposed in all of the Cr–Cr pairs at 4.04 Å and in all at 5.46 Å. The spins form alternating (111) layers, 3.0 Å apart.", "This is the lowest state found from eight collinear starts. The list's distances and energies, per Cr, are from rougher runs with fewer k-points, on the structure relaxed from parallel spins. With the full k-points, and relaxed only where that promised a gain, this state lies 1.5 meV per Cr below parallel spins. Relaxing this order promised next to no gain, so its structure is the one to which the parallel start relaxed. The list leaves out further states, from −0.2 up.", "The electrons with a U may settle in several states, and this is the lowest that a search found in this cell."]}}